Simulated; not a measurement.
{"series": "on several surfaces: first AlMe₃ monomer binds at X–H and loses Me as CH₄; and in this step O₃ enters the grafted atom's bond to Me", "what_changes": "the surface", "about": "These values are gathered from the members' own records, and the series may have further members that aren't given here. A pair of members is compared in the methods that have both. The methods disagree on it if two put it in opposite orders, each by more than any stated margin, and it's otherwise too close to tell if one is within that margin. Signs are counted likewise. A percentage is null where the mean size is within the margin. Agreement between methods doesn't show that they're right.", "quantities": [{"quantity": "the barrier from the lowest earlier minimum on the surface to the saddle, in eV", "methods_and_checks": [{"for": ["hydroxylated α-Al₂O₃(0001), with 15.3 bridging OH per nm²"], "about": "Plane-wave PAW DFT on slabs in the DFT code, with no zero-point terms. A learned potential proposed the structures, r²SCAN+rVV10 converged them, and any other method is a single point on those. This sort of step hasn't been checked against measurements. Where 17 of our saddles' energies from the gas were set against experiments, mostly for small molecules on silicon and metals, r²SCAN+rVV10 was off by 0.38 eV on average (70% of their mean size), and too low in 16. On the same structures the error was 0.30 eV (55%) in rev-vdW-DF2, 0.28 eV (51%) in RPBE. RPBE has no dispersion term, so can put a state that dispersion binds, as it does a large adsorbed molecule, far too high. The methods' agreement is therefore also counted without it."}, {"for": ["α-cristobalite SiO₂(101) with 4.9 single silanols per nm²"], "about": "Plane-wave PAW DFT on slabs in the DFT code, with no zero-point terms. A learned potential proposed the structures, r²SCAN+rVV10 converged them, and any other method is a single point on those. This sort of step hasn't been checked against measurements. Where 17 of our saddles' energies from the gas were set against experiments, mostly for small molecules on silicon and metals, r²SCAN+rVV10 was off by 0.38 eV on average (70% of their mean size), and too low in 16. On the same structures the error was 0.30 eV (55%) in rev-vdW-DF2, 0.28 eV (51%) in RPBE. RPBE has no dispersion term, so can put a state that dispersion binds, as it does a large adsorbed molecule, far too high. The methods' agreement is therefore also counted without it. A value “on a cluster” is a hybrid's on the slab, corrected to the named method on a cluster that is cut from it, and so isn't independent of that hybrid's."}], "members": [{"member": "hydroxylated α-Al₂O₃(0001), with 15.3 bridging OH per nm²", "note": "Its own record lists a doubt. The program warned of one of its states in rev-vdW-DF2 and RPBE.", "r²SCAN+rVV10": 0.24, "HSE06-D3(BJ)": 0.31, "rev-vdW-DF2": 0.19, "RPBE": 0.24, "ωB97M-V": 0.37}, {"member": "α-cristobalite SiO₂(101) with 4.9 single silanols per nm²", "note": "Its own record lists a doubt.", "r²SCAN+rVV10": 0.05, "HSE06-D3(BJ)": -0.01, "rev-vdW-DF2": 0.04, "RPBE": 0.1, "ωB97M-V": -0.09}], "agreement": {"margin": 0.03, "all methods but RPBE": {"on_each_member's_sign": {"agree": 1, "disagree": 1}, "on_each_pair's_order": {"agree": 1, "disagree": 0}}, "all methods": {"on_each_member's_sign": {"agree": 1, "disagree": 1}, "on_each_pair's_order": {"agree": 1, "disagree": 0}}, "HSE06-D3(BJ) against r²SCAN+rVV10": {"on_each_member's_sign": {"agree": 1, "disagree": 0, "too_close_to_tell": 1}, "on_each_pair's_order": {"agree": 1, "disagree": 0}, "mean_difference": 0.005, "mean_absolute_difference_as_percent_of_the_mean_size": 44.8, "mean_absolute_difference_in_changes_between_members_as_percent_of_their_mean_size": 68.4}, "rev-vdW-DF2 against r²SCAN+rVV10": {"on_each_member's_sign": {"agree": 2, "disagree": 0}, "on_each_pair's_order": {"agree": 1, "disagree": 0}, "mean_difference": -0.03, "mean_absolute_difference_as_percent_of_the_mean_size": 20.7, "mean_absolute_difference_in_changes_between_members_as_percent_of_their_mean_size": 21.1}, "ωB97M-V against r²SCAN+rVV10": {"on_each_member's_sign": {"agree": 1, "disagree": 1}, "on_each_pair's_order": {"agree": 1, "disagree": 0}, "mean_difference": -0.005, "mean_absolute_difference_as_percent_of_the_mean_size": 93.1, "mean_absolute_difference_in_changes_between_members_as_percent_of_their_mean_size": 142.1}, "RPBE against r²SCAN+rVV10": {"on_each_member's_sign": {"agree": 2, "disagree": 0}, "on_each_pair's_order": {"agree": 1, "disagree": 0}, "mean_difference": 0.025, "mean_absolute_difference_as_percent_of_the_mean_size": 17.2, "mean_absolute_difference_in_changes_between_members_as_percent_of_their_mean_size": 26.3}}}, {"quantity": "the largest rise on the whole way from the reactants to the products, any desorption included, in eV", "methods_and_checks": [{"for": ["hydroxylated α-Al₂O₃(0001), with 15.3 bridging OH per nm²"], "about": "Plane-wave PAW DFT on slabs in the DFT code, with no zero-point terms. A learned potential proposed the structures, r²SCAN+rVV10 converged them, and any other method is a single point on those. This sort of step hasn't been checked against measurements. Where 17 of our saddles' energies from the gas were set against experiments, mostly for small molecules on silicon and metals, r²SCAN+rVV10 was off by 0.38 eV on average (70% of their mean size), and too low in 16. On the same structures the error was 0.30 eV (55%) in rev-vdW-DF2, 0.28 eV (51%) in RPBE. RPBE has no dispersion term, so can put a state that dispersion binds, as it does a large adsorbed molecule, far too high. The methods' agreement is therefore also counted without it."}, {"for": ["α-cristobalite SiO₂(101) with 4.9 single silanols per nm²"], "about": "Plane-wave PAW DFT on slabs in the DFT code, with no zero-point terms. A learned potential proposed the structures, r²SCAN+rVV10 converged them, and any other method is a single point on those. This sort of step hasn't been checked against measurements. Where 17 of our saddles' energies from the gas were set against experiments, mostly for small molecules on silicon and metals, r²SCAN+rVV10 was off by 0.38 eV on average (70% of their mean size), and too low in 16. On the same structures the error was 0.30 eV (55%) in rev-vdW-DF2, 0.28 eV (51%) in RPBE. RPBE has no dispersion term, so can put a state that dispersion binds, as it does a large adsorbed molecule, far too high. The methods' agreement is therefore also counted without it. A value “on a cluster” is a hybrid's on the slab, corrected to the named method on a cluster that is cut from it, and so isn't independent of that hybrid's."}], "members": [{"member": "hydroxylated α-Al₂O₃(0001), with 15.3 bridging OH per nm²", "note": "Its own record lists a doubt. The program warned of one of its states in rev-vdW-DF2 and RPBE.", "r²SCAN+rVV10": 0.24, "HSE06-D3(BJ)": 0.31, "rev-vdW-DF2": 0.19, "RPBE": 0.24, "ωB97M-V": 0.37}, {"member": "α-cristobalite SiO₂(101) with 4.9 single silanols per nm²", "note": "Its own record lists a doubt.", "r²SCAN+rVV10": 0.05, "HSE06-D3(BJ)": 0.0, "rev-vdW-DF2": 0.04, "RPBE": 0.1, "ωB97M-V": 0.0}], "agreement": {"margin": 0.03, "all methods but RPBE": {"on_each_member's_sign": {"agree": 1, "disagree": 0, "too_close_to_tell": 1}, "on_each_pair's_order": {"agree": 1, "disagree": 0}}, "all methods": {"on_each_member's_sign": {"agree": 1, "disagree": 0, "too_close_to_tell": 1}, "on_each_pair's_order": {"agree": 1, "disagree": 0}}, "HSE06-D3(BJ) against r²SCAN+rVV10": {"on_each_member's_sign": {"agree": 1, "disagree": 0, "too_close_to_tell": 1}, "on_each_pair's_order": {"agree": 1, "disagree": 0}, "mean_difference": 0.01, "mean_absolute_difference_as_percent_of_the_mean_size": 41.4, "mean_absolute_difference_in_changes_between_members_as_percent_of_their_mean_size": 63.2}, "rev-vdW-DF2 against r²SCAN+rVV10": {"on_each_member's_sign": {"agree": 2, "disagree": 0}, "on_each_pair's_order": {"agree": 1, "disagree": 0}, "mean_difference": -0.03, "mean_absolute_difference_as_percent_of_the_mean_size": 20.7, "mean_absolute_difference_in_changes_between_members_as_percent_of_their_mean_size": 21.1}, "ωB97M-V against r²SCAN+rVV10": {"on_each_member's_sign": {"agree": 1, "disagree": 0, "too_close_to_tell": 1}, "on_each_pair's_order": {"agree": 1, "disagree": 0}, "mean_difference": 0.04, "mean_absolute_difference_as_percent_of_the_mean_size": 62.1, "mean_absolute_difference_in_changes_between_members_as_percent_of_their_mean_size": 94.7}, "RPBE against r²SCAN+rVV10": {"on_each_member's_sign": {"agree": 2, "disagree": 0}, "on_each_pair's_order": {"agree": 1, "disagree": 0}, "mean_difference": 0.025, "mean_absolute_difference_as_percent_of_the_mean_size": 17.2, "mean_absolute_difference_in_changes_between_members_as_percent_of_their_mean_size": 26.3}}}, {"quantity": "the saddle's energy from the gas, in eV", "methods_and_checks": [{"for": ["hydroxylated α-Al₂O₃(0001), with 15.3 bridging OH per nm²"], "about": "Plane-wave PAW DFT on slabs in the DFT code, with no zero-point terms. A learned potential proposed the structures, r²SCAN+rVV10 converged them, and any other method is a single point on those. This sort of step hasn't been checked against measurements. Where 17 of our saddles' energies from the gas were set against experiments, mostly for small molecules on silicon and metals, r²SCAN+rVV10 was off by 0.38 eV on average (70% of their mean size), and too low in 16. On the same structures the error was 0.30 eV (55%) in rev-vdW-DF2, 0.28 eV (51%) in RPBE. RPBE has no dispersion term, so can put a state that dispersion binds, as it does a large adsorbed molecule, far too high. The methods' agreement is therefore also counted without it."}, {"for": ["α-cristobalite SiO₂(101) with 4.9 single silanols per nm²"], "about": "Plane-wave PAW DFT on slabs in the DFT code, with no zero-point terms. A learned potential proposed the structures, r²SCAN+rVV10 converged them, and any other method is a single point on those. This sort of step hasn't been checked against measurements. Where 17 of our saddles' energies from the gas were set against experiments, mostly for small molecules on silicon and metals, r²SCAN+rVV10 was off by 0.38 eV on average (70% of their mean size), and too low in 16. On the same structures the error was 0.30 eV (55%) in rev-vdW-DF2, 0.28 eV (51%) in RPBE. RPBE has no dispersion term, so can put a state that dispersion binds, as it does a large adsorbed molecule, far too high. The methods' agreement is therefore also counted without it. A value “on a cluster” is a hybrid's on the slab, corrected to the named method on a cluster that is cut from it, and so isn't independent of that hybrid's."}], "members": [{"member": "hydroxylated α-Al₂O₃(0001), with 15.3 bridging OH per nm²", "note": "Its own record lists a doubt.", "r²SCAN+rVV10": -1.36, "HSE06-D3(BJ)": -1.0, "rev-vdW-DF2": -0.94, "RPBE": -0.21, "ωB97M-V": -1.02}, {"member": "α-cristobalite SiO₂(101) with 4.9 single silanols per nm²", "note": "Its own record lists a doubt.", "r²SCAN+rVV10": -0.86, "HSE06-D3(BJ)": -0.63, "rev-vdW-DF2": -0.59, "RPBE": -0.33, "ωB97M-V": -0.6}], "agreement": {"margin": 0.03, "all methods but RPBE": {"on_each_member's_sign": {"agree": 2, "disagree": 0}, "on_each_pair's_order": {"agree": 1, "disagree": 0}}, "all methods": {"on_each_member's_sign": {"agree": 2, "disagree": 0}, "on_each_pair's_order": {"agree": 0, "disagree": 1}}, "HSE06-D3(BJ) against r²SCAN+rVV10": {"on_each_member's_sign": {"agree": 2, "disagree": 0}, "on_each_pair's_order": {"agree": 1, "disagree": 0}, "mean_difference": 0.295, "mean_absolute_difference_as_percent_of_the_mean_size": 26.6, "mean_absolute_difference_in_changes_between_members_as_percent_of_their_mean_size": 26.0}, "rev-vdW-DF2 against r²SCAN+rVV10": {"on_each_member's_sign": {"agree": 2, "disagree": 0}, "on_each_pair's_order": {"agree": 1, "disagree": 0}, "mean_difference": 0.345, "mean_absolute_difference_as_percent_of_the_mean_size": 31.1, "mean_absolute_difference_in_changes_between_members_as_percent_of_their_mean_size": 30.0}, "ωB97M-V against r²SCAN+rVV10": {"on_each_member's_sign": {"agree": 2, "disagree": 0}, "on_each_pair's_order": {"agree": 1, "disagree": 0}, "mean_difference": 0.3, "mean_absolute_difference_as_percent_of_the_mean_size": 27.0, "mean_absolute_difference_in_changes_between_members_as_percent_of_their_mean_size": 16.0}, "RPBE against r²SCAN+rVV10": {"on_each_member's_sign": {"agree": 2, "disagree": 0}, "on_each_pair's_order": {"agree": 0, "disagree": 1}, "mean_difference": 0.84, "mean_absolute_difference_as_percent_of_the_mean_size": 75.7, "mean_absolute_difference_in_changes_between_members_as_percent_of_their_mean_size": 124.0}}}, {"quantity": "the adsorption energy, in eV", "methods_and_checks": [{"for": ["hydroxylated α-Al₂O₃(0001), with 15.3 bridging OH per nm²"], "about": "Plane-wave PAW DFT on slabs in the DFT code, with no zero-point terms. A learned potential proposed the structures, r²SCAN+rVV10 converged them, and any other method is a single point on those. This sort of step hasn't been checked against measurements. Where 17 of our saddles' energies from the gas were set against experiments, mostly for small molecules on silicon and metals, r²SCAN+rVV10 was off by 0.38 eV on average (70% of their mean size), and too low in 16. On the same structures the error was 0.30 eV (55%) in rev-vdW-DF2, 0.28 eV (51%) in RPBE. RPBE has no dispersion term, so can put a state that dispersion binds, as it does a large adsorbed molecule, far too high. The methods' agreement is therefore also counted without it."}, {"for": ["α-cristobalite SiO₂(101) with 4.9 single silanols per nm²"], "about": "Plane-wave PAW DFT on slabs in the DFT code, with no zero-point terms. A learned potential proposed the structures, r²SCAN+rVV10 converged them, and any other method is a single point on those. This sort of step hasn't been checked against measurements. Where 17 of our saddles' energies from the gas were set against experiments, mostly for small molecules on silicon and metals, r²SCAN+rVV10 was off by 0.38 eV on average (70% of their mean size), and too low in 16. On the same structures the error was 0.30 eV (55%) in rev-vdW-DF2, 0.28 eV (51%) in RPBE. RPBE has no dispersion term, so can put a state that dispersion binds, as it does a large adsorbed molecule, far too high. The methods' agreement is therefore also counted without it. A value “on a cluster” is a hybrid's on the slab, corrected to the named method on a cluster that is cut from it, and so isn't independent of that hybrid's."}], "members": [{"member": "hydroxylated α-Al₂O₃(0001), with 15.3 bridging OH per nm²", "note": "Its own record lists a doubt. In its adsorbed state the surface is already a radical, so the gas has begun to react. The program warned of one of its states in rev-vdW-DF2 and RPBE.", "r²SCAN+rVV10": -1.6, "HSE06-D3(BJ)": -1.31, "rev-vdW-DF2": -1.12, "RPBE": -0.45, "ωB97M-V": -1.4}, {"member": "α-cristobalite SiO₂(101) with 4.9 single silanols per nm²", "note": "Its own record lists a doubt. In its adsorbed state the surface is already a radical, so the gas has begun to react.", "r²SCAN+rVV10": -0.91, "HSE06-D3(BJ)": -0.62, "rev-vdW-DF2": -0.64, "RPBE": -0.43, "ωB97M-V": -0.5}], "agreement": {"margin": 0.03, "all methods but RPBE": {"on_each_member's_sign": {"agree": 2, "disagree": 0}, "on_each_pair's_order": {"agree": 1, "disagree": 0}}, "all methods": {"on_each_member's_sign": {"agree": 2, "disagree": 0}, "on_each_pair's_order": {"agree": 0, "disagree": 0, "too_close_to_tell": 1}}, "HSE06-D3(BJ) against r²SCAN+rVV10": {"on_each_member's_sign": {"agree": 2, "disagree": 0}, "on_each_pair's_order": {"agree": 1, "disagree": 0}, "mean_difference": 0.29, "mean_absolute_difference_as_percent_of_the_mean_size": 23.1, "mean_absolute_difference_in_changes_between_members_as_percent_of_their_mean_size": 0.0}, "rev-vdW-DF2 against r²SCAN+rVV10": {"on_each_member's_sign": {"agree": 2, "disagree": 0}, "on_each_pair's_order": {"agree": 1, "disagree": 0}, "mean_difference": 0.375, "mean_absolute_difference_as_percent_of_the_mean_size": 29.9, "mean_absolute_difference_in_changes_between_members_as_percent_of_their_mean_size": 30.4}, "ωB97M-V against r²SCAN+rVV10": {"on_each_member's_sign": {"agree": 2, "disagree": 0}, "on_each_pair's_order": {"agree": 1, "disagree": 0}, "mean_difference": 0.305, "mean_absolute_difference_as_percent_of_the_mean_size": 24.3, "mean_absolute_difference_in_changes_between_members_as_percent_of_their_mean_size": 30.4}, "RPBE against r²SCAN+rVV10": {"on_each_member's_sign": {"agree": 2, "disagree": 0}, "on_each_pair's_order": {"agree": 0, "disagree": 0, "too_close_to_tell": 1}, "mean_difference": 0.815, "mean_absolute_difference_as_percent_of_the_mean_size": 64.9, "mean_absolute_difference_in_changes_between_members_as_percent_of_their_mean_size": 97.1}}}, {"quantity": "the reaction energy, in eV", "methods_and_checks": [{"for": ["hydroxylated α-Al₂O₃(0001), with 15.3 bridging OH per nm²"], "about": "Plane-wave PAW DFT on slabs in the DFT code, with no zero-point terms. A learned potential proposed the structures, r²SCAN+rVV10 converged them, and any other method is a single point on those. This sort of step hasn't been checked against measurements. Where 17 of our saddles' energies from the gas were set against experiments, mostly for small molecules on silicon and metals, r²SCAN+rVV10 was off by 0.38 eV on average (70% of their mean size), and too low in 16. On the same structures the error was 0.30 eV (55%) in rev-vdW-DF2, 0.28 eV (51%) in RPBE. RPBE has no dispersion term, so can put a state that dispersion binds, as it does a large adsorbed molecule, far too high. The methods' agreement is therefore also counted without it."}, {"for": ["α-cristobalite SiO₂(101) with 4.9 single silanols per nm²"], "about": "Plane-wave PAW DFT on slabs in the DFT code, with no zero-point terms. A learned potential proposed the structures, r²SCAN+rVV10 converged them, and any other method is a single point on those. This sort of step hasn't been checked against measurements. Where 17 of our saddles' energies from the gas were set against experiments, mostly for small molecules on silicon and metals, r²SCAN+rVV10 was off by 0.38 eV on average (70% of their mean size), and too low in 16. On the same structures the error was 0.30 eV (55%) in rev-vdW-DF2, 0.28 eV (51%) in RPBE. RPBE has no dispersion term, so can put a state that dispersion binds, as it does a large adsorbed molecule, far too high. The methods' agreement is therefore also counted without it. A value “on a cluster” is a hybrid's on the slab, corrected to the named method on a cluster that is cut from it, and so isn't independent of that hybrid's."}], "members": [{"member": "hydroxylated α-Al₂O₃(0001), with 15.3 bridging OH per nm²", "note": "Its own record lists a doubt.", "r²SCAN+rVV10": -3.84, "HSE06-D3(BJ)": -3.78, "rev-vdW-DF2": -3.54, "RPBE": -2.79, "ωB97M-V": -4.05}, {"member": "α-cristobalite SiO₂(101) with 4.9 single silanols per nm²", "note": "Its own record lists a doubt.", "r²SCAN+rVV10": -3.74, "HSE06-D3(BJ)": -3.69, "rev-vdW-DF2": -3.46, "RPBE": -2.74, "ωB97M-V": -3.95}], "agreement": {"margin": 0.03, "all methods but RPBE": {"on_each_member's_sign": {"agree": 2, "disagree": 0}, "on_each_pair's_order": {"agree": 1, "disagree": 0}}, "all methods": {"on_each_member's_sign": {"agree": 2, "disagree": 0}, "on_each_pair's_order": {"agree": 1, "disagree": 0}}, "HSE06-D3(BJ) against r²SCAN+rVV10": {"on_each_member's_sign": {"agree": 2, "disagree": 0}, "on_each_pair's_order": {"agree": 1, "disagree": 0}, "mean_difference": 0.055, "mean_absolute_difference_as_percent_of_the_mean_size": 1.5, "mean_absolute_difference_in_changes_between_members_as_percent_of_their_mean_size": 10.0}, "rev-vdW-DF2 against r²SCAN+rVV10": {"on_each_member's_sign": {"agree": 2, "disagree": 0}, "on_each_pair's_order": {"agree": 1, "disagree": 0}, "mean_difference": 0.29, "mean_absolute_difference_as_percent_of_the_mean_size": 7.7, "mean_absolute_difference_in_changes_between_members_as_percent_of_their_mean_size": 20.0}, "ωB97M-V against r²SCAN+rVV10": {"on_each_member's_sign": {"agree": 2, "disagree": 0}, "on_each_pair's_order": {"agree": 1, "disagree": 0}, "mean_difference": -0.21, "mean_absolute_difference_as_percent_of_the_mean_size": 5.5, "mean_absolute_difference_in_changes_between_members_as_percent_of_their_mean_size": 0.0}, "RPBE against r²SCAN+rVV10": {"on_each_member's_sign": {"agree": 2, "disagree": 0}, "on_each_pair's_order": {"agree": 1, "disagree": 0}, "mean_difference": 1.02, "mean_absolute_difference_as_percent_of_the_mean_size": 27.0, "mean_absolute_difference_in_changes_between_members_as_percent_of_their_mean_size": 50.0}}}]}